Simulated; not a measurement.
{"formula": "(H3O)2SnCl6·8H2O", "space_group": "P2_1/c", "property": "effective masses", "method": {"name": "r²SCAN+rVV10 without spin–orbit coupling or phonons, as the bare bands' conductivity masses, averaged over each edge's carriers at 300 K", "program": "The DFT code and BoltzTraP2 26.3.1"}, "notes": ["A carrier's mass is the harmonic mean over directions.", "The distance to the next band is the least at one k-point, among the states within 0.1 eV of the edge.", "A density-of-states mass gives the effective density of states at 300 K, and can lie under the conductivity mass where a band isn't parabolic.", "Values are capped at 50 mₑ. A heavier mass is only rough, and the interpolation's noise can make it far too light.", "Coordinates of k are in the reciprocal axes of the conventional cell.", "The remaining notes are on the crystal's structure and ground state.", "In a crystal of molecules, the gap in r²SCAN+rVV10 was typically 35 to 45% narrower than by G₀W₀ in our tests."], "values": {"electron_mass_mₑ": 5.7, "electron_masses_by_direction_mₑ": {"at 5° from c": 4.1, "at 5° from the normal to the bc plane": 5.1, "along b": 11}, "electron_density_of_states_mass_mₑ": 3.6, "effective_density_of_conduction_states_at_300_K_per_cm3": 1.7e+20, "conduction_bottom_at": "Γ", "distance_to_the_next_conduction_band_eV": 0.0, "hole_mass_mₑ": 9.8, "hole_masses_by_direction_mₑ": {"along b": 3.4, "along a": "over 50", "normal to the ab plane": "over 50"}, "hole_density_of_states_mass_mₑ": 12, "effective_density_of_valence_states_at_300_K_per_cm3": 1e+21, "valence_top_at": "zone-boundary point k = (0, 0.5, 0.5)", "distance_to_the_next_valence_band_eV": 0.0}, "structure": {"cell": {"a": 8.912, "b": 7.047, "c": 16.001, "beta": 121.44}, "sites": [["Sn", "2a", 0, 0, 0], ["O", "4e", 0.1511, 0.0612, 0.3623], ["O", "4e", 0.1473, 0.1371, 0.7528], ["O", "4e", 0.4423, 0.5897, 0.902], ["O", "4e", 0.4408, 0.5738, 0.3432], ["O", "4e", 0.4837, 0.6445, 0.188], ["H", "4e", 0.044, 0.5147, 0.8196], ["H", "4e", 0.1406, 0.238, 0.7934], ["H", "4e", 0.1456, 0.0951, 0.4196], ["H", "4e", 0.1692, 0.2023, 0.7067], ["H", "4e", 0.324, 0.5428, 0.8892], ["H", "4e", 0.3333, 0.4946, 0.3163], ["H", "4e", 0.3705, 0.7047, 0.1466], ["H", "4e", 0.4338, 0.7257, 0.8779], ["H", "4e", 0.4836, 0.6067, 0.2471], ["H", "4e", 0.4783, 0.4996, 0.8636], ["H", "4e", 0.4643, 0.0039, 0.1022], ["Cl", "4e", 0.1535, 0.6196, 0.6668], ["Cl", "4e", 0.1644, 0.2008, 0.5593], ["Cl", "4e", 0.2314, 0.6299, 0.4761]], "relaxed_in": "r²SCAN+rVV10", "starting_structure": "a measured one from the Crystallography Open Database"}, "ground_state": {"method": "r²SCAN+rVV10", "program": "dft", "energy_above_hull_meV_per_atom": 0, "magnetic_order": "none"}, "notes_on_the_results": {"notes": ["Holes, whose edge lies at the zone-boundary point k = (0, 0.5, 0.5): 3.38 mₑ along b, 110 along a and 4700 normal to the ab plane, with a harmonic mean of 9.82. Their density-of-states mass, with all bands and valleys, is 12.0 mₑ. Two bands meet at the edge, to within 5 meV.", "The remaining notes are on the crystal's structure and ground state.", "Its volume ends 5% smaller than in the measured structure from which it began. The calculation leaves out thermal and zero-point expansion."], "on_the_method": {"known_error": "We have no test on crystals of molecules or on bands as narrow as its electrons' and holes', whose masses depend strongly on the functional, and whose real carriers often hop as small polarons."}}, "run_times": {"this_property": ["r²SCAN+rVV10 single point with band energies, 6 runs (78 atoms, 12 k-points): from 5 s (bands at 1 k-point) to 3.5 min (bands at 320 k-points) on 16 vCPUs, summing to 8.2 min.", "BoltzTraP2, band interpolation and Boltzmann transport (78 atoms, 12 bands, 189 irreducible k-points): 5 s on 4 vCPUs (AMD EPYC).", "Together these used 2.2 vCPU-hours."]}}